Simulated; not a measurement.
{"formula": "NaCdPO4", "space_group": "Pnma", "property": "Bader charges", "method": {"name": "r²SCAN, with Bader's analysis of the density", "program": "our DFT code", "known_error": "In our tests on over 100 crystals, our DFT code's and VASP's mean charges of an element differed by 0.01 e in the median, and by about 0.3 e at most, in perchlorates, where our DFT code's match a calculation with all the electrons."}, "notes": ["A Bader charge is not an oxidation state: in a salt it's usually smaller, and in an alloy it also counts how the atoms share the space.", "Our own script averages the atoms' charges, and gives any maximum of the density on a bond between two like atoms of a non-metal or metalloid to those atoms.", "The remaining notes are on the crystal's structure and ground state.", "The gap in r²SCAN is typically 20 to 30% too narrow, by our tests."], "structure": {"cell": {"a": 10.86, "b": 6.512, "c": 5.042}, "sites": [["Na", "4a", 0, 0, 0], ["Cd", "4c", 0.2149, 0.25, 0.4825], ["P", "4c", 0.3975, 0.25, 0.9302], ["O", "4c", 0.0306, 0.25, 0.677], ["O", "4c", 0.3946, 0.25, 0.234], ["O", "8d", 0.1698, 0.5615, 0.3065]], "relaxed_in": "r²SCAN", "starting_structure": "a calculated one from the Materials Project"}, "values": {"mean_charges_e": {"Na": 0.89, "Cd": 1.43, "P": 3.85, "O": -1.54}, "mean_basin_volumes_Å3": {"Na": 8.3, "Cd": 15.2, "P": 2.9, "O": 15.7}}, "ground_state": {"method": "r²SCAN", "program": "our DFT code", "energy_above_hull_meV_per_atom": 0, "magnetic_order": "none"}, "run_times": {"this_property": ["Our DFT code, r²SCAN single point with Bader charges (28 atoms, 108 k-points): 18 s on 16 vCPUs (AMD EPYC)."]}}